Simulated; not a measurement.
{"formula": "KClO3", "space_group": "Pnma", "property": "electric field gradients and quadrupole couplings", "method": {"name": "r²SCAN", "program": "dft", "known_error": "In our tests on 74 crystals, 83 quadrupole couplings of various elements lay typically 10% from the measured ones, and within 25% four times in five, though small ones can be far off."}, "notes": ["The gradients are for atoms at rest. Vzz is the tensor's principal value of largest size. A coupling is the size of eQVzz/h, for the isotope's tabulated quadrupole moment Q (Stone, IAEA, INDC(NDS)-0833, 2021). A site's number counts its element's sites in the structure's order.", "The remaining notes are on the crystal's structure and ground state.", "The gap in r²SCAN is typically 20 to 30% too narrow, by our tests."], "values": {"sites": {"K": {"Vzz_1e21_V_per_m2": -0.99, "asymmetry": 0.56, "isotope": "39K", "quadrupole_coupling_size_MHz": 1.44, "highest_NQR_line_MHz": 0.758}, "Cl": {"Vzz_1e21_V_per_m2": -28.1, "asymmetry": 0.01, "Vzz_axis": "at 68° to its shortest bond (to O)", "isotope": "35Cl", "quadrupole_coupling_size_MHz": 55.5, "highest_NQR_line_MHz": 27.7}, "O1": {"Vzz_1e21_V_per_m2": 18.7, "asymmetry": 0.1, "isotope": "17O", "quadrupole_coupling_size_MHz": 11.6, "highest_NQR_line_MHz": 3.46}, "O2": {"Vzz_1e21_V_per_m2": 18.6, "asymmetry": 0.07, "isotope": "17O", "quadrupole_coupling_size_MHz": 11.5, "highest_NQR_line_MHz": 3.45}}}, "structure": {"cell": {"a": 13.143, "b": 5.571, "c": 4.654}, "sites": [["K", "4c", 0.1447, 0.25, 0.0177], ["Cl", "4c", 0.4129, 0.25, 0.9738], ["O", "4c", 0.4409, 0.25, 0.6631], ["O", "8d", 0.1527, 0.5351, 0.5212]], "relaxed_in": "r²SCAN", "starting_structure": "a calculated one from the Materials Project"}, "ground_state": {"method": "r²SCAN", "program": "dft", "energy_above_hull_meV_per_atom": 105, "magnetic_order": "none"}, "notes_on_the_results": {"notes": ["Among the atoms of Cl, Vzz lies along 2 different directions.", "By Löwdin's projections, Cl's p orbital along the axis of Vzz holds 1.49 electrons, and the two across it 0.97 each on average. These counts move charge from anions to cations, so they compare only between sites with like neighbours, and to about 0.03 electron. In our tests such counts followed large changes of a gradient, but not always those of about 10%."]}, "run_times": {"this_property": ["r²SCAN single point with electric field gradients (20 atoms, 120 k-points): 19 s on 4 vCPUs (AMD EPYC).", "r²SCAN single point (20 atoms, 120 k-points): 31 s on 4 vCPUs (AMD EPYC).", "Together these used 3.3 vCPU-minutes."]}}